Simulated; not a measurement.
{"formula": "NiZn8", "space_group": "I4/mmm", "property": "electric field gradients and quadrupole couplings", "method": {"name": "r²SCAN", "program": "our DFT code", "known_error": "In our tests on 74 crystals, 83 quadrupole couplings of various elements lay typically 10% from the measured ones, and within 25% four times in five, though small ones can be far off."}, "notes": ["The gradients are for atoms at rest. Vzz is the tensor's principal value of largest size. A coupling is the size of eQVzz/h, for the isotope's tabulated quadrupole moment Q (Stone, IAEA, INDC(NDS)-0833, 2021). A site's number counts its element's sites in the structure's order.", "The gradient at Ni is less sure than the known error says. In our repeats of gradients over 0.3 × 10²¹ V/m² that passed our other checks, our DFT code's and VASP's sizes differed by over a quarter at 17 of 48 sites of Ni and 12 of 44 of Ir, against 4% of all others."], "caution": "Some of these results are doubtful; see the notes after them.", "structure": {"cell": {"a": 8.03, "c": 3.719}, "sites": [["Ni", "2a", 0, 0, 0], ["Zn", "8h", 0.3377, 0.3377, 0], ["Zn", "8i", 0.3293, 0, 0]], "relaxed_in": "r²SCAN", "starting_structure": "a calculated one from the Alexandria database"}, "values": {"sites": {"Ni": {"Vzz_1e21_V_per_m2": 0.62, "asymmetry": 0.0, "isotope": "61Ni", "quadrupole_coupling_size_MHz": 2.42, "highest_NQR_line_MHz": 1.21}, "Zn1": {"Vzz_1e21_V_per_m2": 0.93, "asymmetry": 0.36, "Vzz_axis": "at right angles to c", "isotope": "67Zn", "quadrupole_coupling_size_MHz": 2.73, "highest_NQR_line_MHz": 0.799}, "Zn2": {"Vzz_1e21_V_per_m2": -1.18, "asymmetry": 0.26, "Vzz_axis": "at right angles to c (along its bonds to Ni and Zn)", "isotope": "67Zn", "quadrupole_coupling_size_MHz": 3.48, "highest_NQR_line_MHz": 1.03}}}, "ground_state": {"method": "r²SCAN", "program": "our DFT code", "energy_above_hull_meV_per_atom": 71, "magnetic_order": "none"}, "notes_on_the_results": {"notes": ["At Ni, a coarser mesh of k-points may change the gradient by up to a quarter, or by 0.04 × 10²¹ V/m² where it is small."]}, "run_times": {"this_property": ["Our DFT code, r²SCAN single point with electric field gradients (9 atoms, 3,993 k-points): 12 s on 16 vCPUs (AMD EPYC).", "Our DFT code, r²SCAN single point with electric field gradients (9 atoms, 1,536 k-points): 24 s on 4 vCPUs (AMD EPYC).", "Together these used 4.8 vCPU-minutes."]}}